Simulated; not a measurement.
{"formula": "KLiSn2Cl6", "space_group": "P1", "property": "electric field gradients and quadrupole couplings", "method": {"name": "r²SCAN+rVV10", "program": "dft", "known_error": "In our tests on 74 crystals, 83 quadrupole couplings of various elements lay typically 10% from the measured ones, and within 25% four times in five, though small ones can be far off."}, "notes": ["The gradients are for atoms at rest. Vzz is the tensor's principal value of largest size. A coupling is the size of eQVzz/h, for the isotope's tabulated quadrupole moment Q (Stone, IAEA, INDC(NDS)-0833, 2021). A site's number counts its element's sites in the structure's order.", "Spin–orbit coupling is left out, which can move the gradients at and beside Sn. In our tests it moved some heavy elements' by next to nothing, and Bi's in Bi₂Se₃ by over half.", "The remaining notes are on the crystal's structure and ground state.", "The gap of a halide in r²SCAN+rVV10 is typically 25 to 35% too narrow, by our tests."], "caution": "The crystal's structure or ground state is in some doubt; see the notes after the results.", "values": {"sites": {"K": {"Vzz_1e21_V_per_m2": -1.81, "asymmetry": 0.37, "isotope": "39K", "quadrupole_coupling_size_MHz": 2.64, "highest_NQR_line_MHz": 1.35}, "Li": {"Vzz_1e21_V_per_m2": 0.076, "asymmetry": 0.32, "isotope": "7Li", "quadrupole_coupling_size_MHz": 0.074, "highest_NQR_line_MHz": 0.037}, "Sn1": {"Vzz_1e21_V_per_m2": -16.2, "asymmetry": 0.24}, "Sn2": {"Vzz_1e21_V_per_m2": -15.0, "asymmetry": 0.13}, "Cl1": {"Vzz_1e21_V_per_m2": 10.9, "asymmetry": 0.4, "Vzz_axis": "towards a neighbouring Sn", "isotope": "35Cl", "quadrupole_coupling_size_MHz": 21.5, "highest_NQR_line_MHz": 11.0}, "Cl2": {"Vzz_1e21_V_per_m2": 9.34, "asymmetry": 0.34, "Vzz_axis": "towards a neighbouring Sn", "isotope": "35Cl", "quadrupole_coupling_size_MHz": 18.4, "highest_NQR_line_MHz": 9.4}, "Cl3": {"Vzz_1e21_V_per_m2": 10.9, "asymmetry": 0.28, "Vzz_axis": "towards a neighbouring Sn", "isotope": "35Cl", "quadrupole_coupling_size_MHz": 21.6, "highest_NQR_line_MHz": 10.9}, "Cl4": {"Vzz_1e21_V_per_m2": 8.77, "asymmetry": 0.1, "Vzz_axis": "towards a neighbouring Sn", "isotope": "35Cl", "quadrupole_coupling_size_MHz": 17.3, "highest_NQR_line_MHz": 8.67}, "Cl5": {"Vzz_1e21_V_per_m2": 11.0, "asymmetry": 0.03, "Vzz_axis": "towards a neighbouring Sn", "isotope": "35Cl", "quadrupole_coupling_size_MHz": 21.8, "highest_NQR_line_MHz": 10.9}, "Cl6": {"Vzz_1e21_V_per_m2": 8.84, "asymmetry": 0.09, "Vzz_axis": "towards a neighbouring Sn", "isotope": "35Cl", "quadrupole_coupling_size_MHz": 17.5, "highest_NQR_line_MHz": 8.74}}}, "structure": {"cell": {"a": 6.697, "b": 6.743, "c": 7.599, "alpha": 70.29, "beta": 71.36, "gamma": 64.98}, "sites": [["K", "1a", 0, 0, 0], ["Li", "1a", 0.5147, 0.4331, 0.5368], ["Sn", "1a", 0.1615, 0.2982, 0.2966], ["Sn", "1a", 0.7052, 0.8227, 0.6962], ["Cl", "1a", 0.2423, 0.6229, 0.3212], ["Cl", "1a", 0.4202, 0.1577, 0.8458], ["Cl", "1a", 0.3637, 0.7529, 0.6885], ["Cl", "1a", 0.6789, 0.1064, 0.373], ["Cl", "1a", 0.8434, 0.5844, 0.1308], ["Cl", "1a", 0.8862, 0.322, 0.6199]], "relaxed_in": "r²SCAN+rVV10", "starting_structure": "a calculated one from the Alexandria database"}, "ground_state": {"method": "r²SCAN+rVV10", "program": "dft", "energy_above_hull_meV_per_atom": 51, "magnetic_order": "none"}, "notes_on_the_results": {"notes": ["By Löwdin's projections, Cl1's p orbital along the axis of Vzz holds 1.69 electrons, and the two across it 1.93 each on average; Cl3's p orbital along the axis of Vzz holds 1.69 electrons, and the two across it 1.93 each on average; Cl5's p orbital along the axis of Vzz holds 1.68 electrons, and the two across it 1.93 each on average. These counts move charge from anions to cations, so they compare only between sites with like neighbours, and to about 0.03 electron. In our tests such counts followed large changes of a gradient, but not always those of about 10%.", "The remaining notes are on the crystal's structure and ground state.", "The crystal's relaxation moved far from the starting structure."]}, "run_times": {"this_property": ["r²SCAN+rVV10 single point with electric field gradients (10 atoms, 150 k-points): 19 s on 16 vCPUs (Intel Xeon).", "r²SCAN+rVV10 single point (10 atoms, 150 k-points): 16 s on 16 vCPUs (AMD EPYC).", "Together these used 9.3 vCPU-minutes."]}}